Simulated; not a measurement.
{"formula": "SrAgAl6", "space_group": "P4/mmm", "property": "relaxed structure and formation energy", "method": {"name": "r²SCAN", "program": "dft", "known_error": "On alloys and other crystals with few anions or none in our tests, it missed measured formation enthalpies by 0.05 eV per atom and volumes by 1.5% on average. Its competing phases and elements may have used any of our builds. Put on one zero, their energies agreed within 0.13 meV per atom in nine of ten, but about one magnetic run in fifty ended in another state."}, "notes": ["A learned potential took the relaxation's first steps, and DFT finished it. No distortion of lower symmetry was looked for, except any that an order of spins or orbitals brings, so the crystal may be unstable against one.", "The hull is built from a list of measured and predicted phases of these elements, in the same method. Most of those were relaxed by a learned potential and then loosely by DFT, which in a few left the potential's cell as it was.", "In our tests the cohesive energies of 22 transition metals missed by 0.4 eV per atom on average, and a compound carries its elements' errors in proportion.", "The states at the Fermi level are averaged over about 0.1 eV.", "A label such as Al1 counts that element's sites, in the structure's order.", "The formation energy is relative to fcc Sr (ferromagnetic in r²SCAN, unlike the real metal; the moments lower that metal by about 8 meV per Sr atom), fcc Ag and fcc Al.", "Our list of phases has no other structure of this formula, so none was compared."], "values": {"formation_energy_eV_per_atom": -0.173, "energy_above_hull_meV_per_atom": 23, "cohesive_energy_eV_per_atom": 3.45, "band_gap_eV": 0.0, "states_at_fermi_level_per_eV_per_atom": 0.31, "unenhanced_sommerfeld_coefficient_mJ_per_K2_per_mol_of_atoms": 0.74, "density_g_per_cm3": 3.59, "volume_Å3_per_atom": 20.67, "magnetic_order": "none", "dimensions_of_bonding": 3, "is_polar": false, "nearest_neighbours_Å": {"Al–Al": 2.59, "Ag–Al": 2.64, "Sr–Al": 3.38}, "neighbours": {"Sr": "16 Al (8 at 3.38 and 8 at 3.56 Å)", "Ag": "8 Al at 2.64 Å [cube]", "Al1": "5 Al (1 at 2.59 and 4 at 2.67 Å) and 4 Sr at 3.38 Å", "Al2": "2 Ag at 2.64 Å, 7 Al (2 at 2.67, 1 at 2.89 and 4 at 3.13 Å) and 2 Sr at 3.56 Å"}, "lowest_mixture_of_other_formulas": [{"formula": "Sr2AgAl7", "space_group": "P4mm", "share_of_atoms": 0.417, "formation_energy_eV_per_atom": -0.29, "structure_is_by_analogy": true}, {"formula": "Al", "share_of_atoms": 0.333}, {"formula": "SrAg2Al3", "space_group": "P6/mmm", "share_of_atoms": 0.25, "formation_energy_eV_per_atom": -0.302, "structure_is_from": "Alexandria"}], "energy_above_that_mixture_meV_per_atom": 23}, "structure": {"cell": {"a": 4.421, "c": 8.461}, "sites": [["Sr", "1a", 0, 0, 0], ["Ag", "1b", 0, 0, 0.5], ["Al", "2h", 0.5, 0.5, 0.153], ["Al", "4i", 0, 0.5, 0.3294]], "relaxed_in": "r²SCAN", "before_relaxation": {"source": "a calculated one from the Alexandria database", "space_group": "P4/mmm", "cell": {"a": 4.487, "c": 8.373}, "sites": [["Sr", "1a", 0, 0, 0], ["Ag", "1b", 0, 0, 0.5], ["Al", "2h", 0.5, 0.5, 0.1537], ["Al", "4i", 0, 0.5, 0.3296]]}}, "notes_on_the_results": {"notes": ["No moments survive from a start with parallel spins."]}, "run_times": {"relaxation_and_ground_state": ["The learned potential PET-MAD, first guess at the structure, which DFT may not use (8 atoms): 9 s on 4 vCPUs (Intel Xeon).", "r²SCAN single point, 4 runs (8 atoms): from 6 s (192 k-points, light settings) to 12 s (192 k-points, spin-polarised, light settings) on 4 vCPUs (AMD EPYC), summing to 37 s.", "r²SCAN relaxation (8 atoms, 216 k-points, 8 steps): 11 s on 4 vCPUs (AMD EPYC).", "r²SCAN relaxation (8 atoms, 512 k-points, 5 steps): 13 s on 16 vCPUs (AMD EPYC).", "r²SCAN single point with band energies (8 atoms, 294 k-points, bands at 144 k-points): 13 s on 4 vCPUs (AMD EPYC).", "Together these used 8.1 vCPU-minutes."]}}